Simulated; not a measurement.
{"formula": "Na2CdGe2Se6", "space_group": "Cc", "property": "relaxed structure and ground state", "method": {"name": "r²SCAN+D4", "program": "dft", "in_general": "The crystal is relaxed with density functional theory in a plane-wave PAW code, using r²SCAN+D4, with spin. That is r²SCAN, a meta-GGA functional, with the D4 correction for dispersion forces. DFT starts from a learned potential's guess (PET-MAD or PET-OMat) where that lies near the starting structure, and from the starting structure too where the guess goes far. A few collinear magnetic orders are tried wherever a moment survives, and the relaxation keeps the starting symmetry unless such an order lowers it. All this is at 0 K, for perfectly ordered crystals, without zero-point energy, spin–orbit coupling or a Hubbard U. D4 adds an attraction between pairs of atoms, whose strength goes by their elements, their numbers of neighbours and their estimated charges, and a term for triples. For many elements the pairs' strength can change abruptly with the number of neighbours, which put steps of up to 40 meV per atom in the energies of their measured crystals as we scaled the cells. Such steps turned up with Be, Na, Mg, K, Ca, Cr, Mn, Fe, Co, Ni, Rb, Sr, Tc, Ru, Pd, In, Sn, Cs, Ba, Eu, Re, Os, Tl and Pb, though seldom with some of them. Smaller ones, of up to about 7 meV per atom, also turned up with some of the other elements, most often Mo and W."}, "notes": ["The dispersion term of r²SCAN+D4 can change abruptly with an atom's number of neighbours. As we scaled measured crystals' cells, this put steps of up to 18 meV per atom in the energies of some with Na. We didn't check this crystal or its elements' references for such a step. One could make its cell and energy wrong."], "structure": {"cell": {"a": 7.588, "b": 13.242, "c": 12.168, "beta": 98.5}, "sites": [["Na", "4a", 0, 0.0072, 0], ["Na", "4a", 0.1068, 0.2995, 0.6378], ["Cd", "4a", 0.1651, 0.2517, 0.2934], ["Ge", "4a", 0.0431, 0.3601, 0.014], ["Ge", "4a", 0.3553, 0.022, 0.7649], ["Se", "4a", 0.0866, 0.0582, 0.2754], ["Se", "4a", 0.1212, 0.4318, 0.8471], ["Se", "4a", 0.3095, 0.344, 0.1344], ["Se", "4a", 0.3413, 0.1872, 0.821], ["Se", "4a", 0.3684, 0.2851, 0.4869], ["Se", "4a", 0.3883, 0.0042, 0.0735]], "relaxed_in": "r²SCAN+D4", "starting_structure": "a measured one from the Crystallography Open Database", "before_relaxation": {"space_group": "Cc", "cell": {"a": 7.589, "b": 13.182, "c": 12.069, "beta": 98.83}, "sites": [["Na", "4a", 0, 0.0066, 0], ["Na", "4a", 0.1046, 0.2986, 0.6273], ["Cd", "4a", 0.1699, 0.2499, 0.2908], ["Ge", "4a", 0.0473, 0.3611, 0.0121], ["Ge", "4a", 0.3636, 0.0231, 0.764], ["Se", "4a", 0.0953, 0.0565, 0.2735], ["Se", "4a", 0.1267, 0.4323, 0.845], ["Se", "4a", 0.3107, 0.345, 0.1345], ["Se", "4a", 0.35, 0.1882, 0.82], ["Se", "4a", 0.3757, 0.2842, 0.4832], ["Se", "4a", 0.3901, 0.0022, 0.0713]]}}, "values": {"volume_Å3_per_atom": 27.48, "density_g_per_cm3": 4.27, "formation_energy_eV_per_atom": -0.721, "band_gap_eV": 1.95, "least_direct_gap_eV": 1.95, "magnetic_order": "none"}, "measured": ["Measured at an unlisted temperature: a = 7.589 Å, b = 13.182 Å, c = 12.069 Å and β = 98.83° (Li et al., Dalton Transactions, 2017; COD 7041836). The relaxed volume is 1.4% larger. In the measured cell, the relaxed fractional coordinates put every atom within 0.11 Å of its measured place."], "notes_on_the_results": {"notes": ["Relaxed Na₂CdGe₂Se₆: space group Cc, 22 atoms in the primitive cell, 27.48 Å³ per atom, 4.27 g/cm³", "Neighbours: Na1 has 6 Se at 2.92 to 3.39 Å. Na2 has 5 Se at 2.90 to 3.12 Å. Cd has 4 Se (1 at 2.63, 2 at 2.65 and 1 at 2.66 Å) [CdSe₄ tetrahedron, angles 96 to 120°]. Ge1 and Ge2 have 4 Se at 2.30 to 2.43 Å [GeSe₄ tetrahedron, angles 97 to 116°]. Se1 and Se3 have 1 Ge at 2.32 Å, 1 Cd at 2.63 to 2.66 Å and 2 Na at 2.94 to 3.39 Å. Se2 and Se6 have 2 Ge at 2.39 to 2.43 Å (104 to 108° apart) and 2 Na at 2.95 to 3.34 Å. Se4 has 1 Ge at 2.30 Å, 1 Cd at 2.65 Å (Ge–Se–Cd 100°) and 1 Na at 3.03 Å. Se5 has 1 Ge at 2.33 Å, 1 Cd at 2.65 Å and 2 Na at 2.90 and 2.92 Å. The shortest Cd–Ge distance is 3.68 Å, Ge–Ge 3.81 Å and Na–Ge 3.90 Å.", "Formation energy: −0.721 eV per atom, from bcc Na (space group Im-3m), hcp Cd (space group P6_3/mmc), Ge (space group Fd-3m) and trigonal Se (space group P3_121).", "Magnetism: no moments survive from a start with parallel spins.", "Band gap (r²SCAN+D4): 1.95 eV, direct, at Γ."]}, "run_times": {"this_calculation": ["The learned potential PET-MAD, first guess at the structure, which DFT may not use (22 atoms): 14 s on 4 vCPUs (AMD EPYC).", "r²SCAN+D4 single point, 2 runs (22 atoms): 59 s (18 k-points, spin-polarised) and 86 s (75 k-points) on 16 vCPUs (AMD EPYC).", "r²SCAN+D4 relaxation (22 atoms, 18 k-points, 7 steps): 69 s on 16 vCPUs (Intel Xeon).", "r²SCAN+D4 single point with band energies (22 atoms, 18 k-points, bands at 45 k-points): 36 s on 16 vCPUs (Intel Xeon).", "r²SCAN+D4 single point with band energies (22 atoms, 18 k-points, bands at 5 k-points): 32 s on 4 vCPUs (AMD EPYC).", "Together these used 70 vCPU-minutes."]}}